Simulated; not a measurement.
{"formula": "Ti2MoP2", "space_group": "P4/mbm", "property": "orbital make-up of the electronic states", "method": {"name": "r²SCAN, with Löwdin's projections of the states", "program": "our DFT code", "known_error": "In our tests on 61 crystals, our DFT code and VASP agreed within 0.05 eV on a centre and 1 point on a share nine times in ten, but another choice of orbitals often changes a share by 10 to 60% of itself, and typically moves a centre by 0.1 eV, or by 0.3 for an early metal's d and 0.7 for a metal's p."}, "notes": ["Our DFT code projects the states on free atoms' orbitals, made orthogonal by Löwdin's method, and our own script averages over energy, so counts and shares are approximate.", "A shell's centre is the mean energy of the middle 80% of its filled states, over all its element's atoms, and its marks are the means around their 10% and 90% points. Its count includes its share of the bonds, so a formally empty shell has one too.", "Energies are from the Fermi level, and states are counted down to −17 eV. A shell may have gaps between its marks, so its centre is a mean and needn't be a level. Weight in a distant band can pull a mark far out, and the centre too.", "Densities of states are of both spins, and are converged to about 5%, except beside narrow peaks and in dips. Those at the Fermi level are averaged over about 0.1 eV, so beside a steep edge they take in its tail.", "The rest of the states lies in shells that aren't named, such as most elements' outer s, or in no orbital, as between the atoms. Most metals' empty p shells aren't projected on, so their neighbours' counts and shares take in part of that weight."], "values": {"filled_shells": {"Ti 3d": {"electrons_per_atom": 3.0, "centre_eV": -2.68, "lower_mark_eV": -7.0, "upper_mark_eV": -0.4}, "Mo 4d": {"electrons_per_atom": 5.5, "centre_eV": -2.79, "lower_mark_eV": -6.6, "upper_mark_eV": -0.7}, "P 3p": {"electrons_per_atom": 3.6, "centre_eV": -5.18, "lower_mark_eV": -7.4, "upper_mark_eV": -2.8}}, "states_at_the_fermi_level_per_eV_per_atom": 0.52, "mean_states_per_eV_per_atom_in_ranges_from_the_fermi_level": {"−1.5 to 0 eV": 0.52, "−0.3 to 0 eV": 0.51, "0 to 0.3 eV": 0.61, "0 to 1.5 eV": 0.83}, "shares_at_the_fermi_level_percent": {"Ti 3d": 59, "Mo 4d": 26, "P 3p": 7, "the rest": 8}, "states_at_the_fermi_level_per_eV_per_atom_of_its_element": {"Ti 3d": 0.77, "Mo 4d": 0.67, "P 3p": 0.096}}, "structure": {"cell": {"a": 6.391, "c": 3.453}, "sites": [["Ti", "4g", 0.16, 0.66, 0], ["Mo", "2b", 0, 0, 0.5], ["P", "4h", 0.3607, 0.8607, 0.5]], "relaxed_in": "r²SCAN", "starting_structure": "a calculated one from the Alexandria database"}, "ground_state": {"method": "r²SCAN", "program": "our DFT code", "energy_above_hull_meV_per_atom": 105, "magnetic_order": "none"}, "notes_on_the_results": {"notes": ["Within 1.5 eV of the Fermi level the density of states, per eV and atom and averaged over about 0.1 eV, is highest (1.34) at the upper end of that range. Within 1.5 eV of the Fermi level it is lowest (0.32) at −0.90 eV."]}, "run_times": {"this_property": ["Our DFT code, r²SCAN single point with density of states (10 atoms, 360 k-points, 2,299-point k-mesh for the density of states): 18 s on 16 vCPUs (Intel Xeon)."]}}